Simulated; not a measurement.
{"formula": "LaPdAu2Zn2", "space_group": "Cmmm", "property": "plasma frequency and Fermi velocity", "method": {"name": "r²SCAN", "program": "The DFT code and BoltzTraP2 26.3.1", "known_error": "In our tests on 28 metals, its plasma frequencies missed the measured ones by 13% in the median and were mostly too high, most of all in the magnets Fe and FeSn, at 1.7 and 2.6 times the measured."}, "notes": ["BoltzTraP2 interpolated the bands from 2024 irreducible k-points. The sums over the Fermi surface are at 300 K, without spin–orbit coupling. The plasma frequency is Drude's, unscreened. All electrons are taken to have one mean free path λ, which isn't calculated. Correlations that make electrons heavier are left out."], "values": {"plasma_frequency_eV": 5.55, "rms_fermi_velocity_1e5_m_per_s": 6.75, "resistivity_times_mean_free_path_1e-16_ohm_m2": 11.4, "lowest_plasma_frequency_eV": 4.55, "highest_plasma_frequency_eV": 6.55, "resistivity_times_mean_free_path_along_best_axis_1e-16_ohm_m2": 9.14, "resistivity_times_mean_free_path_along_worst_axis_1e-16_ohm_m2": 15.3}, "structure": {"cell": {"a": 5.351, "b": 9.684, "c": 4.436}, "sites": [["La", "2a", 0, 0, 0], ["Pd", "2c", 0.5, 0, 0.5], ["Au", "4i", 0, 0.3237, 0], ["Zn", "4f", 0.25, 0.25, 0.5]], "relaxed_in": "r²SCAN", "starting_structure": "a calculated one from the Open Quantum Materials Database"}, "ground_state": {"method": "r²SCAN", "program": "dft", "energy_above_hull_meV_per_atom": 69, "magnetic_order": "none"}, "notes_on_the_results": {"notes": ["The plasma frequency is 6.55 eV along c, 5.37 along a and 4.55 along b, with a root mean square of 5.55. On their own k-mesh, these sums have 0.50 states per eV and atom at the Fermi level.", "The resistivity times λ is 9.14 × 10⁻¹⁶ Ω m² along c, 11.3 along a and 15.3 along b, with a harmonic mean of 11.4."]}, "run_times": {"this_property": ["r²SCAN single point with band energies (6 atoms, 420 k-points, bands at 125 k-points): 17 s on 4 vCPUs (AMD EPYC).", "r²SCAN single point with band energies, 6 runs (6 atoms, 420 k-points): from 8 s (bands at 295 k-points) to 21 s (bands at 2,024 k-points) on 16 vCPUs (AMD EPYC), summing to 75 s.", "BoltzTraP2, band interpolation and Boltzmann transport, 4 runs (6 atoms, 4 bands): from 7 s (125 irreducible k-points) to 25 s (2,024 irreducible k-points) on 4 vCPUs (AMD EPYC), summing to 49 s.", "Together these used 24 vCPU-minutes."]}}